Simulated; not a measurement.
{"formula": "RhSb", "space_group": "P6_3/mmc", "property": "Mössbauer parameters", "of": {"nucleus": "121Sb"}, "method": {"name": "r²SCAN", "program": "dft", "known_error": "In our tests its isomer shifts missed 16 measured ones by 0.5 mm/s on average, and its quadrupole couplings missed 83 measured ones of various elements, three of them Sb's, by 10% in the median."}, "notes": ["The parameters are for atoms at rest. Velocities are for the γ ray of 37.13 keV. The coupling is eQVzz, for the ground level's tabulated quadrupole moment Q of −543 mb (Stone, IAEA, INDC(NDS)-0833, 2021).", "The isomer shift is against InSb, from the density at the nucleus by a straight line that is fitted to the measured shifts of 16 sites. In our tests that line put InSb itself at +0.47 mm/s, and not at zero. How well it ranks similar crystals hasn't been tested.", "Spin–orbit coupling is left out, which can move the gradients at and beside Sb. In our tests it moved some heavy elements' by next to nothing, and Bi's in Bi₂Se₃ by over half."], "structure": {"cell": {"a": 3.982, "c": 5.583}, "sites": [["Rh", "2a", 0, 0, 0], ["Sb", "2c", "1/3", "2/3", 0.25]], "relaxed_in": "r²SCAN", "starting_structure": "a calculated one from the Open Quantum Materials Database"}, "values": {"sites": {"Sb": {"isomer_shift_mm_per_s": 1.08, "quadrupole_coupling_mm_per_s": -4.24, "Vzz_1e21_V_per_m2": 9.68, "asymmetry": 0, "Vzz_axis": "along c"}}}, "ground_state": {"method": "r²SCAN", "program": "dft", "energy_above_hull_meV_per_atom": 8, "magnetic_order": "none"}, "notes_on_the_results": {"notes": ["By Löwdin's projections, Sb's valence shell holds 1.60 s and 3.22 p electrons, of which the p orbital along the axis of Vzz holds 1.03 electrons, and the two across it 1.09 each on average. These counts move charge from anions to cations, so they compare only between sites with like neighbours, and to about 0.03 electron. In our tests an imbalance of under 0.2 electron followed the gradient poorly. In a few test crystals an s electron was worth about −19 mm/s of shift, and a p electron +1.", "The remaining notes are on the crystal's structure and ground state.", "The crystal lies 8 meV per atom above another structure of this formula, a measured one (COD 9009911) in space group Pnma."]}, "run_times": {"this_property": ["r²SCAN single point with electric field gradients (4 atoms, 15,680 k-points): 13 s on 16 vCPUs (AMD EPYC).", "r²SCAN single point with electric field gradients (4 atoms, 6,615 k-points): 21 s on 4 vCPUs (AMD EPYC).", "r²SCAN single point (4 atoms, 3,468 k-points): 17 s on 4 vCPUs (AMD EPYC).", "Together these used 6.0 vCPU-minutes."]}}